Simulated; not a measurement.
{"formula": "Ag2CO3", "space_group": "P2_1/m", "property": "lattice thermal conductivity", "of": {"temperature_K": 300}, "method": {"name": "the phonons' Boltzmann equation with three-phonon, four-phonon and isotope scattering, and wave-like tunnelling between branches, on forces from r²SCAN", "program": "The DFT code, phono3py 4.13 and FourPhonon 1.3, with our own scripts for the force constants", "known_error": "In our tests near 300 K, some in PBEsol, crystals that were too anharmonic for this method or had imaginary modes came out at 0.3 to 4 times the measured value."}, "notes": ["Wavevectors q are in the reciprocal axes of the conventional cell.", "The remaining notes are on the crystal's structure and ground state.", "r²SCAN puts Cu's and Ag's filled d levels too high, so such a compound's gap is typically 0.8 to 1.5 eV too narrow, and can close."], "caution": "Some of these results are doubtful; see the notes after them.", "structure": {"cell": {"a": 3.181, "b": 9.642, "c": 4.904, "beta": 93.62}, "sites": [["Ag", "4f", 0.236, 0.0716, 0.2007], ["C", "2e", 0.797, 0.25, 0.7148], ["O", "2e", 0.9738, 0.25, 0.9603], ["O", "4f", 0.2906, 0.6348, 0.4068]], "relaxed_in": "r²SCAN", "starting_structure": "a measured one from the Crystallography Open Database"}, "values": {"conductivity_W_per_m_K": null}, "ground_state": {"method": "r²SCAN", "program": "dft", "energy_above_hull_meV_per_atom": 0, "magnetic_order": "none"}, "notes_on_the_results": {"notes": ["The conductivity isn't settled, since the calculation gives its phonons a mean width of 11.9% of their frequencies, which is too wide for the method, whose limit is 8%. That width may be the method's error, since the crystal has stiff bonds, with phonons up to 1504 cm⁻¹, and where such bonds swing, as in a molecular ion, this method can overstate four-phonon scattering. Without four-phonon scattering, whose calculated rates are unsure once they are so high, the mean width would be 5.9%. The fitted force constants give no imaginary phonon.", "The solution itself came to 1.06 W/(m K), as a mean over directions. That and the figures below may be far off, and count as no values. In our tests, crystals that were too anharmonic mostly came out at 0.4 to 0.9 times their measured conductivities, but CuI at 4 times. The force constants were fitted to the forces in 118 randomly displaced supercells, with Born charges found by perturbation theory with r²SCAN.", "By direction, the solution came to 0.85 W/(m K) along a, 1.40 along b and 0.90 along c, and its principal values are 0.63, 1.15 and 1.40. The lowest lies 40° from a.", "The heat capacity is 2.35 MJ/(m³ K). In displacements as large as classical thermal motion's, the cubic forces are 15% of the harmonic ones. The strongest bonds set that figure, which says little of a loosely held atom. Over all the modes, most of which carry little heat, the phonons' widths are on average 11.9% of their frequencies, and would be 5.9% without four-phonon scattering. Four-phonon collisions make 29% of the scattering of those that carry the heat.", "Half of the heat is carried by phonons below 63 cm⁻¹, and nine tenths below 251, in a spectrum that reaches 1504 and whose widest gap runs from 330 to 714. Half is carried by free paths of over 1.6 nm, in modes that hold 5.4% of the heat capacity. Half is carried by phonons that are faster than 1.7 km/s, and half by those that live longer than 1.1 ps. These medians follow whichever modes still carry the heat, so more scattering can raise them. Those figures are of the mean over directions. In the worst one, half of the heat is carried by modes that hold 2.2% of the heat capacity, and the carriers' velocities have a median component that way of 1.1 km/s, and their lifetimes a median of 1.5 ps. In the best, those are 3.1%, 1.7 km/s and 0.83 ps.", "By frequency, in steps of 50 cm⁻¹ from zero, the shares of the heat are 46, 20, 13, 4, 7 and 6%, with 4% above 300. By branch, counted from the lowest at each wavevector, the first 6 carry 14, 10, 7, 15, 5 and 2%, and the other 30 together 47%.", "These are the 8 modes with the largest shares of the heat on this mesh of 675 wavevectors, each with its number of equivalent wavevectors, its frequency, speed and lifetime, and their joint share: branch 4 at q = (1/15, 0, 0), ×2, 23 cm⁻¹, 4.1 km/s, 9.1 ps, 3.0%; branch 4 at q = (0, 1/5, 0), ×2, 35 cm⁻¹, 4.6 km/s, 7.0 ps, 2.9%; branch 4 at q = (1/15, 1/5, 0), ×4, 38 cm⁻¹, 4.1 km/s, 4.3 ps, 2.5%; branch 2 at q = (0, 1/5, 0), ×2, 15 cm⁻¹, 2.2 km/s, 21 ps, 2.0%; branch 1 at q = (1/15, 0, 0), ×2, 9 cm⁻¹, 1.8 km/s, 22 ps, 1.5%; branch 4 at q = (0, 0, 1/9), ×2, 35 cm⁻¹, 4.3 km/s, 3.5 ps, 1.5%; branch 4 at q = (1/15, 1/5, −1/9), ×4, 42 cm⁻¹, 3.6 km/s, 2.8 ps, 1.2%; branch 1 at q = (1/15, 0, −1/9), ×2, 11 cm⁻¹, 1.6 km/s, 22 ps, 1.1%. The modes nearest Γ also stand for the longer waves that the mesh misses, so their shares, and those of the lowest frequencies, depend on the mesh. The four-phonon rates are sampled at random, so the lifetime and share of a mode that is scattered mostly that way can be far off.", "It would be 40% higher without four-phonon scattering, 1% higher with one isotope of each element, and 1% lower by relaxation times, which treat every collision as resisting the flow. Tunnelling between modes gives 29% of it, or 0.31 W/(m K), which is left out of the shares of the heat above. Tunnelling isn't calculated again for any figure in grains, with one isotope or without four-phonon scattering. Our own correction for the longest sound waves, which phono3py's mesh samples poorly, gives 7% of the conductivity. In grains of 100 nm, whose walls scatter every phonon, it is 1.00 W/(m K), or 94% as much.", "At 300 K its phonons are strongly damped. Heat then also shifts their frequencies, which is left out, and can change the value by a third or more. The widths and the four-phonon share may be too high, and the conductivity too low, since the crystal has stiff bonds, with phonons up to 1504 cm⁻¹, and where such bonds swing, as in a molecular ion, this method can overstate four-phonon scattering.", "A separate calculation of its harmonic spectrum, by frozen waves, found no imaginary mode at its own wavevectors."]}, "run_times": {"this_property": ["Drawing of randomly displaced supercells: 2 s on 4 vCPUs (AMD EPYC).", "r²SCAN single point, 102 runs: from 10 s (60 atoms, 2×2×2 k-mesh) to 40 s (60 atoms, 3×3×3 k-mesh) on 16 vCPUs (AMD EPYC), summing to 31 min.", "r²SCAN single point, 20 runs (36 atoms): from 21 s (12 k-points) to 34 s (16 k-points) on 4 vCPUs (AMD EPYC), summing to 9.2 min.", "r²SCAN DFPT permittivity and Born charges with their ground state (12 atoms, 96 k-points, 384-point k-mesh for the field's response in a reduced basis): 3.0 min on 16 vCPUs (AMD EPYC).", "phono3py and FourPhonon, phonon Boltzmann transport with three-phonon scattering and randomly sampled four-phonon processes, after a fit of force constants to given forces (12 atoms, 675 three-phonon q-points): 4.1 min on 16 vCPUs (AMD EPYC).", "Together these used 11 vCPU-hours."]}}